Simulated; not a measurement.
{"formula": "PtAu2Zn4", "space_group": "Cmmm", "property": "relaxed structure and formation energy", "method": {"name": "r²SCAN", "program": "dft", "known_error": "On alloys and other crystals with few anions or none in our tests, it missed measured formation enthalpies by 0.05 eV per atom and volumes by 1.5% on average. Its competing phases and elements may have used any of our builds. Put on one zero, their energies agreed within 0.13 meV per atom in nine of ten, but about one magnetic run in fifty ended in another state."}, "notes": ["A learned potential took the relaxation's first steps, and DFT finished it. No distortion of lower symmetry was looked for, except any that an order of spins or orbitals brings, so the crystal may be unstable against one.", "The values with spin–orbit coupling rest on a further run, with no atom moved. All the others leave it out.", "The hull is built from a list of measured and predicted phases of these elements, in the same method. Most of those were relaxed by a learned potential and then loosely by DFT, which in a few left the potential's cell as it was.", "In our tests the cohesive energies of 22 transition metals missed by 0.4 eV per atom on average, and a compound carries its elements' errors in proportion.", "The states at the Fermi level are averaged over about 0.1 eV.", "A label such as Zn1 counts that element's sites, in the structure's order.", "The formation energy is relative to fcc Pt, fcc Au and hcp Zn.", "Our list of phases has no other structure of this formula, so none was compared."], "values": {"formation_energy_eV_per_atom": -0.299, "energy_above_hull_meV_per_atom": 53, "cohesive_energy_eV_per_atom": 2.93, "band_gap_eV": 0.0, "states_at_fermi_level_per_eV_per_atom": 0.29, "unenhanced_sommerfeld_coefficient_mJ_per_K2_per_mol_of_atoms": 0.68, "density_g_per_cm3": 12.4, "volume_Å3_per_atom": 16.27, "magnetic_order": "none", "formation_energy_with_spin_orbit_eV_per_atom": -0.297, "band_gap_with_spin_orbit_eV": 0.0, "states_at_fermi_level_with_spin_orbit_per_eV_per_atom": 0.3, "dimensions_of_bonding": 3, "is_polar": false, "nearest_neighbours_Å": {"Au–Zn": 2.61, "Pt–Zn": 2.65}, "neighbours": {"Pt": "8 Zn (4 at 2.65 and 4 at 2.75 Å) and 4 Au at 2.94 Å [cuboctahedron]", "Au": "8 Zn (2 at 2.61, 4 at 2.65 and 2 at 2.70 Å) and 2 Pt at 2.94 Å", "Zn1": "4 Au at 2.65 Å, 2 Pt at 2.65 Å and 6 Zn (4 at 3.00 and 2 at 3.19 Å)", "Zn2": "4 Au (2 at 2.61 and 2 at 2.70 Å), 2 Pt at 2.75 Å and 5 Zn (1 at 2.84 and 4 at 3.00 Å)"}, "shortest_distances_of_other_pairs_Å": {"Au–Au": 3.19}, "lowest_mixture_of_other_formulas": [{"formula": "AuZn", "space_group": "P2_13", "share_of_atoms": 0.571, "formation_energy_eV_per_atom": -0.232, "structure_is_by_analogy": true}, {"formula": "PtZn2", "space_group": "Cmcm", "share_of_atoms": 0.429, "formation_energy_eV_per_atom": -0.512, "structure_is_from": "Alexandria"}], "energy_above_that_mixture_meV_per_atom": 53}, "structure": {"cell": {"a": 6.371, "b": 8.461, "c": 4.227}, "sites": [["Pt", "2a", 0, 0, 0], ["Au", "4j", 0, 0.2411, 0.5], ["Zn", "4e", 0.25, 0.25, 0], ["Zn", "4h", 0.2768, 0, 0.5]], "relaxed_in": "r²SCAN", "before_relaxation": {"source": "a calculated one from the Alexandria database", "space_group": "Cmmm", "cell": {"a": 6.24, "b": 8.69, "c": 4.367}, "sites": [["Pt", "2a", 0, 0, 0], ["Au", "4j", 0, 0.2394, 0.5], ["Zn", "4e", 0.25, 0.25, 0], ["Zn", "4h", 0.2753, 0, 0.5]]}}, "notes_on_the_results": {"notes": ["The AuZn in the mixture lies 10 meV per atom below a measured form, which is in space group Pm-3m (COD 1510322).", "No lower state came from starting with parallel spins."]}, "run_times": {"relaxation_and_ground_state": ["The learned potential PET-MAD, first guess at the structure, which DFT may not use (7 atoms): 11 s on 4 vCPUs (AMD EPYC).", "r²SCAN single point, 5 runs (7 atoms): from 7 s (288 k-points, light settings) to 17 s (768 k-points) on 4 vCPUs (AMD EPYC), summing to 56 s.", "r²SCAN relaxation, 2 runs (7 atoms): 10 s (768 k-points, 4 steps) and 11 s (360 k-points, 6 steps) on 16 vCPUs (AMD EPYC).", "r²SCAN single point with band energies (7 atoms, 360 k-points, bands at 346 k-points): 14 s on 16 vCPUs (Intel Xeon).", "r²SCAN single point with density of states (7 atoms, 216 k-points, 1,728-point k-mesh for the density of states): 13 s on 4 vCPUs (AMD EPYC).", "r²SCAN+SOC single point with density of states (7 atoms, 216 k-points, 1,728-point k-mesh for the density of states): 24 s on 16 vCPUs (AMD EPYC).", "Together these used 21 vCPU-minutes."]}}